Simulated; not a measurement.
{"material": "amorphous B₃₇Al₂₉Si₂₅Ti₉ oxide", "family": "silicate glasses and oxynitrides", "design": {"base": "B", "second": "Ti", "second_percent": 9, "third": "Si", "third_percent": 25, "fourth": "Al", "fourth_percent": 29, "nitrogen": 0}, "nominal_atomic_percent": {"Al": 10.86, "B": 13.86, "O": 62.55, "Si": 9.36, "Ti": 3.37}, "method": "One cell of this glass, which learned potentials quenched from the melt and DFT then relaxed. One cell's values scatter about the glass's. Springs kept the hot anions from pairing. So fast a quench leaves more disorder than a real glass has, and the composition may really crystallise or unmix. VASP then calculated the cells in r²SCAN+rVV10 at one k-point, without spin. A cell counts as relaxed if no force is over 0.15 eV/Å. A learned potential proposes how the ions follow a strain or a field, and directions in which it slides are pinned. That can leave one cell's modulus a fifth too high. The moduli are Voigt's averages, an upper bound. Neighbours are counted within 1.32 times the cation's usual distance to its three nearest anions, and their means are over the cations. The mean bond length averages each kind of bond's median. The formation energy is from the elements' crystals and molecules, whose runs had their own cutoff and k-meshes, with no correction. The electrons' responses are plain r²SCAN's. The spectrum is of independent electrons on a finer mesh, with the empty bands raised by HSE06's shift. Tauc's line is fitted where α is 30,000 to 100,000 per cm, and no gap is given where it ends well below the cells' lowest transitions. The index is at 633 nm, from ε∞ in a finite field, with that spectrum's dispersion.", "check_against_measurements": {"summary": "Against measurements on dense films and bulk glasses of oxides and oxynitrides, this method's mean error, and its root-mean-square error in a change, were: density 1% low and 5% (45 cases); Young's modulus 18% low and 21% (29 cases); index 1% high and 3% (34 cases); dielectric constant κ 3% low and 37% (76 cases); Tauc gap 13% low and 23% (31 cases, and 1 with no value). Over amorphous materials of all sorts, they were 1% high and 2% for 50 bond lengths, and 1% high and 13% for 53 coordination numbers. No formation energy or thermal conductivity was compared.", "properties": {"density": {"bar": "met", "least_change_taken_as_resolved": "12%"}, "Young's modulus": {"bar": "missed, with an error in a change of 21% (23% among films), against a bar of 11% and 64% for predicting no change", "least_change_taken_as_resolved": "26%"}, "refractive index": {"bar": "missed, with an error in a change of 4.1% among films, against a bar of 3.5% and 19% for predicting no change", "least_change_taken_as_resolved": "7%"}, "dielectric constant κ": {"bar": "missed, with an error in a change of 37% (45% among films), against a bar of 15% and 90% for predicting no change", "least_change_taken_as_resolved": "57%"}, "Tauc gap": {"bar": "missed, with an error in a change of 23%, against a bar of 9% and 39% for predicting no change", "least_change_taken_as_resolved": "26%"}, "mean bond length": {"bar": "missed, with an error in a change of 2.7% among films, against a bar of 2% and 22% for predicting no change", "least_change_taken_as_resolved": "4%"}, "mean coordination number": {"bar": "missed, with an error in a change of 13% (15% among films), against a bar of 10% and 69% for predicting no change", "least_change_taken_as_resolved": "17%"}}}, "atoms_in_the_cell": {"Al": 12, "B": 14, "O": 63, "Si": 9, "Ti": 3}, "density_g_per_cm3": 2.399, "youngs_modulus_gpa": 62.0, "mean_coordination": 3.789, "mean_bond_length_angstrom": 1.624, "formation_energy_ev_per_atom": -2.879, "bulk_modulus_gpa": 40.618, "shear_modulus_gpa": 24.887, "failures": [], "structure_from_the_learned_potential": {"cubic_cell_side_angstrom": 10.913, "positions_angstrom": {"Al": [[8.442, 1.382, 9.627], [5.969, 9.345, 6.754], [10.718, 10.688, 6.59], [0.765, 7.844, 5.766], [2.766, 10.062, 5.939], [2.553, 0.519, 3.081], [2.875, 5.093, 3.31], [4.708, 7.164, 2.193], [5.455, 0.461, 10.187], [3.209, 5.045, 0.25], [6.218, 6.955, 4.94], [6.483, 4.648, 2.796]], "B": [[6.344, 1.098, 5.467], [2.638, 8.932, 3.105], [0.231, 7.796, 3.083], [9.43, 1.272, 1.242], [0.895, 3.777, 7.385], [2.33, 2.898, 1.536], [0.424, 6.326, 7.688], [6.125, 2.646, 8.659], [5.45, 9.125, 0.292], [8.464, 5.395, 4.553], [10.753, 1.848, 8.375], [1.067, 0.968, 0.646], [10.016, 6.179, 1.395], [8.476, 6.967, 10.391]], "O": [[9.792, 5.212, 4.553], [2.545, 10.009, 4.171], [5.013, 2.469, 7.856], [1.14, 9.505, 6.371], [2.9, 3.428, 2.644], [0.995, 3.515, 6.025], [9.348, 6.217, 0.22], [10.268, 4.945, 1.949], [7.384, 6.408, 9.82], [4.363, 10.027, 0.272], [2.424, 7.256, 5.8], [9.266, 1.038, 2.596], [6.685, 0.585, 2.396], [3.288, 0.699, 6.545], [5.551, 3.096, 2.796], [3.895, 4.452, 4.617], [10.66, 0.97, 0.624], [4.21, 1.069, 2.934], [0.859, 5.046, 7.885], [5.458, 2.076, 5.226], [10.641, 6.758, 6.623], [2.4, 9.987, 1.895], [2.33, 8.689, 10.273], [7.596, 4.476, 4.102], [1.752, 1.606, 1.741], [5.178, 1.658, 0.509], [6.664, 1.49, 9.253], [4.724, 5.049, 10.359], [8.385, 9.697, 3.493], [8.559, 10.636, 9.186], [6.949, 4.703, 1.148], [10.56, 8.063, 4.33], [8.437, 1.645, 0.447], [4.495, 0.059, 8.791], [6.748, 3.787, 8.904], [9.324, 9.622, 6.172], [0.123, 3.057, 3.649], [3.433, 7.21, 8.308], [1.265, 5.479, 3.674], [0.9, 2.736, 8.243], [8.679, 8.296, 10.178], [0.039, 0.546, 8.083], [9.558, 2.353, 8.773], [3.621, 5.807, 1.876], [2.28, 1.778, 4.407], [5.828, 6.322, 3.299], [6.698, 8.661, 5.313], [2.144, 6.146, 10.461], [7.989, 6.635, 4.998], [5.924, 0.267, 6.564], [10.361, 7.339, 2.062], [7.51, 0.862, 4.822], [0.826, 7.321, 8.568], [6.486, 9.825, 10.553], [5.498, 7.933, 0.83], [3.884, 8.349, 3.101], [10.89, 1.014, 5.36], [6.818, 8.876, 8.161], [5.046, 6.661, 6.177], [1.539, 8.057, 2.956], [2.325, 3.518, 0.382], [1.88, 0.308, 10.683], [4.166, 9.041, 6.55]], "Si": [[2.204, 7.303, 9.405], [2.7, 9.915, 0.276], [7.714, 9.338, 9.409], [5.484, 1.612, 2.06], [3.729, 7.393, 6.72], [4.546, 0.953, 7.476], [0.788, 2.315, 4.945], [10.825, 4.65, 3.459], [7.99, 0.351, 3.326]], "Ti": [[8.676, 8.62, 4.918], [6.469, 4.931, 10.351], [4.066, 2.754, 4.204]]}}, "structure_relaxed_by_dft": {"cubic_cell_side_angstrom": 10.917, "positions_angstrom": {"Al": [[8.447, 1.39, 9.625], [5.959, 9.348, 6.749], [10.724, 10.68, 6.602], [0.759, 7.835, 5.761], [2.756, 10.06, 5.944], [2.559, 0.523, 3.087], [2.881, 5.106, 3.309], [4.723, 7.165, 2.192], [5.461, 0.459, 10.188], [3.218, 5.057, 0.246], [6.218, 6.951, 4.954], [6.485, 4.651, 2.797]], "B": [[6.341, 1.092, 5.463], [2.648, 8.935, 3.108], [0.231, 7.804, 3.084], [9.434, 1.274, 1.244], [0.901, 3.78, 7.401], [2.35, 2.902, 1.54], [0.406, 6.33, 7.702], [6.127, 2.642, 8.659], [5.455, 9.121, 0.283], [8.471, 5.397, 4.556], [10.769, 1.837, 8.379], [1.079, 0.978, 0.648], [10.025, 6.174, 1.393], [8.489, 6.97, 10.385]], "O": [[9.801, 5.222, 4.546], [2.561, 10.015, 4.176], [5.015, 2.467, 7.851], [1.133, 9.493, 6.367], [2.897, 3.444, 2.655], [1.006, 3.513, 6.04], [9.349, 6.215, 0.219], [10.28, 4.937, 1.947], [7.39, 6.421, 9.806], [4.369, 10.028, 0.263], [2.418, 7.249, 5.793], [9.263, 1.035, 2.602], [6.678, 0.581, 2.407], [3.272, 0.69, 6.552], [5.558, 3.106, 2.789], [3.905, 4.463, 4.611], [10.674, 0.983, 0.639], [4.203, 1.092, 2.927], [0.846, 5.05, 7.897], [5.452, 2.067, 5.215], [10.634, 6.767, 6.629], [2.41, 9.995, 1.895], [2.337, 8.689, 10.285], [7.602, 4.477, 4.096], [1.768, 1.612, 1.744], [5.183, 1.657, 0.504], [6.666, 1.484, 9.25], [4.726, 5.086, 10.345], [8.376, 9.687, 3.498], [8.563, 10.649, 9.181], [6.937, 4.735, 1.144], [10.561, 8.071, 4.333], [8.445, 1.653, 0.439], [4.488, 0.066, 8.799], [6.749, 3.784, 8.924], [9.321, 9.626, 6.184], [0.124, 3.054, 3.664], [3.403, 7.216, 8.309], [1.269, 5.483, 3.674], [0.912, 2.732, 8.259], [8.687, 8.304, 10.169], [0.061, 0.528, 8.097], [9.559, 2.344, 8.748], [3.625, 5.815, 1.871], [2.285, 1.78, 4.413], [5.831, 6.321, 3.31], [6.688, 8.66, 5.311], [2.133, 6.148, 10.474], [7.988, 6.638, 5.002], [5.909, 0.261, 6.564], [10.368, 7.328, 2.068], [7.516, 0.851, 4.831], [0.802, 7.329, 8.587], [6.492, 9.827, 10.547], [5.497, 7.927, 0.821], [3.896, 8.349, 3.099], [10.901, 1.01, 5.38], [6.817, 8.887, 8.154], [5.045, 6.653, 6.194], [1.542, 8.067, 2.96], [2.371, 3.511, 0.376], [1.893, 0.317, 10.687], [4.157, 9.037, 6.552]], "Si": [[2.185, 7.307, 9.417], [2.706, 9.925, 0.273], [7.72, 9.347, 9.399], [5.487, 1.62, 2.059], [3.72, 7.388, 6.724], [4.536, 0.951, 7.475], [0.795, 2.313, 4.959], [10.835, 4.647, 3.46], [7.987, 0.343, 3.332]], "Ti": [[8.677, 8.621, 4.93], [6.473, 4.952, 10.345], [4.065, 2.762, 4.212]]}}, "run_times": ["melt and quench on the learned potential PET-MAD-S 1.6 (with VASP's single points, to correct its pressure), 6 runs (96 to 101 atoms): 5,959 to 6,636 s each on 4 vCPUs (AMD EPYC).", "r²SCAN+rVV10 relaxation in VASP, 6 runs (96 to 101 atoms): 359 to 1,211 s each on 16 vCPUs (AMD EPYC, Intel Xeon).", "r²SCAN response to a field in VASP, 4 runs (96 to 99 atoms): 1,231 to 1,974 s each on 16 vCPUs (AMD EPYC, Intel Xeon).", "r²SCAN response to a field in VASP (again, by damped steps, as the Born charges had missed their sum rule), 3 runs (96 to 99 atoms): 1,518 to 2,927 s each on 16 vCPUs (AMD EPYC, Intel Xeon).", "r²SCAN+rVV10 force constants in VASP, 4 runs (96 to 99 atoms): 507 to 674 s each on 16 vCPUs (AMD EPYC, Intel Xeon).", "r²SCAN+rVV10 elastic constants in VASP, 6 runs (96 to 101 atoms): 1,094 to 1,800 s each on 16 vCPUs (AMD EPYC).", "HSE06 levels in VASP, 4 runs (96 to 99 atoms): 103 to 158 s each on 16 vCPUs (AMD EPYC).", "r²SCAN optical spectrum in VASP, 4 runs (96 to 99 atoms): 501 to 786 s each on 16 vCPUs (AMD EPYC, Intel Xeon)."]}